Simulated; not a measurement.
{"material": "Cu(111) on CaSnO₃(001) (orthorhombic perovskite structure)", "family": "metal films on oxides and halides", "design": {"metal": "Cu(111)", "substrate": "CaSnO3(001)"}, "interface": "Cu(111) on CaSnO₃(001) (orthorhombic perovskite structure)", "metal_structure": "fcc", "model": "A clean film on a clean face, at 0 K. It is strained to a common cell with at least six of its atoms to a layer, and never to a smaller one or a multiple of that, even where the two lattices match, so it usually meets the face at many different sites. The work of adhesion is the work to part them, or twice the metal's surface energy if that is less. The contact angle follows from it by the Young–Dupré equation.", "method": "r²SCAN+rVV10 with PAW at 450 eV, in the DFT code. The learned potential PET-MAD searched for the face's reconstruction and the film's placing, and DFT relaxed the lowest that it found, with the ceramic's lower half held and the film's outer layers rigid. There is no dipole correction. Each material's crystal and surface energy, and an insulator's band edges, were calculated once beforehand, and aren't among this design's timed runs.", "check_against_measurements": {"summary": "The work of adhesion was compared with published wetting, mostly read at second hand (Harding 1970, Ogino 1973, Li 1992, Gladkikh 2015, and others). Nearly all is of liquid drops, whose works were divided by 0.78, the median ratio of the liquids' measured tensions to the calculated surface energies. On 46 pairs, changes were 0.73 J/m² off, against 0.84 for predicting none, but changes of substrate alone were no better than predicting none, and Fe, Co and Ni on silica came out about 1 J/m² too low. So the least change is supported only for a change of metal. A single contact angle, fitted to all pairs, does better, at 0.60. Pairs that reacted in the laboratory were left out, though some are allowed here, such as Ti on MgO. The angle was not scored, and the height and the barrier are unchecked. Three pairs that were found later, on Y₂O₃ and BaTiO₃, were missed by 0.4 to 0.6 J/m², and leave those figures nearly as they are. Only 16 of the listed crystals were compared, so the rest are unchecked, as are films of Sb, Bi and compounds.", "properties": {"work of adhesion": {"bar": "missed, with an error in a change of 0.73 J/m² where at most 0.45 was allowed, and 73% of signs right where 80% were needed", "least_change_taken_as_resolved": "0.8 J/m²"}}, "failed": {"a work of adhesion's change between two substrates": "an error in a change of 0.68 J/m², against a bar of 0.45 and 0.60 for predicting no change"}}, "warnings": ["A barrier below about 1 eV may be no barrier at all, since r²SCAN's Fermi level stops near its own conduction edge, which lies up to 0.8 eV below HSE06's."], "work_of_adhesion_J_per_m2": 1.44, "work_to_part_J_per_m2": 1.44, "work_to_part_before_sides_relax_J_per_m2": 2.13, "work_to_part_by_PET_MAD_J_per_m2": 1.13, "given_back_as_sides_relax_J_per_m2": {"film": 0.06, "ceramic": 0.64}, "contact_angle_degrees": 103, "metal_surface_energy_J_per_m2": 1.85, "ceramic_surface_energy_mean_of_both_faces_J_per_m2": 1.63, "first_layer_above_highest_ceramic_atom_angstrom": 1.63, "first_layer_to_nearest_ceramic_atom": {"Cu–O": {"least_angstrom": 1.9, "mean_angstrom": 2.5, "film_atoms": 16, "film_atoms_near_the_least": 8, "near_means_within_angstrom": 0.35}, "Cu–Ca": {"least_angstrom": 2.92, "mean_angstrom": 3.42, "film_atoms": 16, "film_atoms_near_the_least": 7, "near_means_within_angstrom": 0.35}, "Cu–Sn": {"least_angstrom": 2.74, "mean_angstrom": 3.3, "film_atoms": 16, "film_atoms_near_the_least": 6, "near_means_within_angstrom": 0.35}}, "in_the_top_angstrom_of_a_cell_of_the_bare_face": "3 O, 2 Ca and 2 Sn", "area_angstrom2": 89.2, "film_principal_strains": [0.0686, -0.0493], "angle_as_laid_between_film_shortest_in_plane_bond_and_face_shortest_repeat_degrees": 11.2, "k_mesh": [3, 3, 1], "electron_barrier_with_HSE06_edges_eV": 0.94, "ceramic_HSE06_gap_on_its_mesh_eV": 4.28, "barrier_range_over_the_middle_atoms_eV": 0.58, "barrier_definition": "The bulk's HSE06 conduction edge, lined up on the electrostatic potential at the slab's middle atoms, less the slab's r²SCAN+rVV10 Fermi level. The range is the span of those atoms' line-ups. That span is between single sites of a thin, relaxed slab, and isn't the mean's error. In 173 test designs the innermost atoms alone moved the mean by at most about 0.25 eV.", "bulk_HSE06_and_r2SCAN_edges_seconds_on_16_CPUs": 194, "crystals": ["CaSnO₃ is indexed in Pnma, with a = 5.670 Å, b = 7.870 Å, c = 5.498 Å, as DFT relaxed it. It started from the Crystallography Open Database's entry 9015404, which PET-MAD relaxed first."], "structure_relaxed_by_PET_MAD": {"cell_angstrom": [[5.67, 7.87, 0.0], [-5.67, 7.87, 0.0], [0.0, 0.0, 29.072]], "elements": ["O", "O", "O", "O", "O", "O", "Ca", "Ca", "Sn", "Sn", "Sn", "Sn", "Ca", "Ca", "O", "O", "O", "O", "O", "O", "O", "O", "O", "O", "O", "O", "Ca", "Ca", "Sn", "Sn", "Sn", "Sn", "Ca", "Ca", "O", "O", "O", "O", "O", "O", "O", "O", "O", "O", "O", "O", "Ca", "Ca", "Sn", "Sn", "Sn", "Sn", "Ca", "Ca", "O", "O", "O", "O", "O", "O", "O", "O", "O", "O", "O", "O", "Ca", "Ca", "Sn", "Sn", "Sn", "Sn", "Ca", "Ca", "O", "O", "O", "O", "O", "O", "Cu", "Cu", "Cu", "Cu", "Cu", "Cu", "Cu", "Cu", "Cu", "Cu", "Cu", "Cu", "Cu", "Cu", "Cu", "Cu", "Cu", "Cu", "Cu", "Cu", "Cu", "Cu", "Cu", "Cu", "Cu", "Cu", "Cu", "Cu", "Cu", "Cu", "Cu", "Cu", "Cu", "Cu", "Cu", "Cu", "Cu", "Cu", "Cu", "Cu", "Cu", "Cu", "Cu", "Cu", "Cu", "Cu", "Cu", "Cu", "Cu", "Cu", "Cu", "Cu", "Cu", "Cu", "Cu", "Cu", "Cu", "Cu", "Cu", "Cu", "Cu", "Cu", "Cu", "Cu"], "positions_angstrom": [[-0.964, 11.722, 5.5], [-0.964, 3.852, 5.5], [-0.964, 7.945, 5.5], [4.706, 7.945, 5.5], [2.537, 5.898, 5.722], [-3.133, 5.898, 5.722], [0.12, 1.964, 6.239], [0.12, 9.834, 6.239], [-2.663, 7.784, 6.45], [3.008, 7.784, 6.45], [-2.663, 11.884, 6.45], [-2.663, 4.014, 6.45], [0.145, 13.769, 5.983], [0.145, 5.899, 5.983], [-3.16, 9.834, 6.548], [2.511, 9.834, 6.548], [1.186, 4.284, 7.424], [1.186, 12.154, 7.424], [1.186, 7.514, 7.425], [-4.485, 7.514, 7.425], [-1.792, 12.158, 8.237], [-1.792, 4.288, 8.237], [3.878, 7.512, 8.238], [-1.792, 7.512, 8.238], [-0.253, 9.835, 8.521], [-0.253, 1.965, 8.521], [2.519, 5.899, 9.153], [-3.151, 5.899, 9.153], [-5.653, 7.876, 9.113], [0.018, 7.876, 9.113], [0.017, 3.926, 9.112], [0.017, 11.796, 9.112], [-2.563, 9.836, 9.19], [3.108, 9.836, 9.19], [0.235, 5.901, 9.661], [0.235, 13.771, 9.661], [1.697, 3.507, 10.229], [1.697, 11.377, 10.229], [-3.973, 8.298, 10.229], [1.697, 8.298, 10.229], [-1.09, 11.388, 10.849], [-1.104, 3.54, 10.849], [-1.094, 8.28, 10.851], [4.572, 8.305, 10.837], [3.085, 5.896, 11.377], [-2.604, 5.897, 11.403], [0.306, 1.997, 11.79], [0.296, 9.833, 11.842], [-2.798, 7.874, 11.897], [2.868, 7.867, 11.889], [-2.808, 11.797, 11.908], [-2.821, 3.925, 11.916], [-0.246, 13.703, 11.962], [-0.254, 5.865, 11.923], [-3.056, 9.829, 12.462], [2.605, 9.829, 12.446], [1.138, 4.346, 12.988], [1.192, 12.225, 13.133], [1.148, 7.412, 12.96], [-4.469, 7.393, 13.012], [-1.612, 12.203, 13.576], [-1.652, 4.315, 13.632], [4.029, 7.447, 13.587], [-1.683, 7.506, 13.672], [-0.175, 9.826, 14.175], [-0.272, 1.955, 14.102], [2.604, 5.874, 14.566], [-3.095, 5.862, 14.566], [-5.599, 7.908, 14.62], [0.106, 7.867, 14.674], [0.077, 3.903, 14.73], [0.015, 11.793, 14.851], [-2.535, 9.816, 14.647], [3.053, 9.911, 14.634], [0.231, 5.905, 15.334], [0.178, 13.887, 15.381], [1.96, 3.692, 15.514], [1.947, 11.62, 15.793], [-3.905, 8.291, 15.761], [1.946, 8.117, 15.536], [5.133, 11.148, 17.372], [4.205, 8.717, 17.468], [8.768, 14.114, 17.596], [7.672, 11.685, 17.416], [3.831, 13.17, 17.533], [2.723, 10.694, 17.466], [7.38, 16.112, 17.432], [6.227, 13.682, 17.36], [2.408, 15.148, 17.399], [1.354, 12.656, 17.468], [5.869, 18.041, 17.443], [4.846, 15.674, 17.411], [6.623, 9.23, 17.39], [-0.182, 14.519, 17.337], [4.473, 19.966, 17.374], [3.483, 17.614, 17.606], [6.219, 12.216, 19.419], [5.195, 9.759, 19.457], [4.135, 7.288, 19.5], [8.691, 12.643, 19.483], [4.837, 14.192, 19.481], [3.748, 11.696, 19.502], [2.697, 9.249, 19.466], [7.281, 14.647, 19.469], [3.377, 16.112, 19.508], [2.332, 13.702, 19.457], [1.273, 11.209, 19.494], [5.898, 16.622, 19.466], [1.958, 18.11, 19.477], [0.891, 15.632, 19.43], [-0.147, 13.178, 19.437], [4.493, 18.613, 19.531], [7.251, 13.217, 21.516], [6.188, 10.757, 21.516], [5.124, 8.298, 21.516], [4.061, 5.839, 21.516], [5.833, 15.184, 21.516], [4.77, 12.725, 21.516], [3.707, 10.266, 21.516], [2.644, 7.806, 21.516], [4.416, 17.152, 21.516], [3.352, 14.692, 21.516], [2.289, 12.233, 21.516], [1.226, 9.774, 21.516], [2.998, 19.119, 21.516], [1.935, 16.66, 21.516], [0.872, 14.2, 21.516], [-0.192, 11.741, 21.516], [4.888, 11.249, 23.572], [3.825, 8.79, 23.572], [8.432, 14.2, 23.572], [7.369, 11.741, 23.572], [3.471, 13.217, 23.572], [2.407, 10.757, 23.572], [7.014, 16.168, 23.572], [5.951, 13.709, 23.572], [2.053, 15.184, 23.572], [0.99, 12.725, 23.572], [5.597, 18.135, 23.572], [4.534, 15.676, 23.572], [6.306, 9.282, 23.572], [-0.428, 14.692, 23.572], [4.179, 20.103, 23.572], [3.116, 17.644, 23.572]]}, "structure_relaxed_by_DFT": {"cell_angstrom": [[5.67, 7.87, 0.0], [-5.67, 7.87, 0.0], [0.0, 0.0, 29.072]], "elements": ["O", "O", "O", "O", "O", "O", "Ca", "Ca", "Sn", "Sn", "Sn", "Sn", "Ca", "Ca", "O", "O", "O", "O", "O", "O", "O", "O", "O", "O", "O", "O", "Ca", "Ca", "Sn", "Sn", "Sn", "Sn", "Ca", "Ca", "O", "O", "O", "O", "O", "O", "O", "O", "O", "O", "O", "O", "Ca", "Ca", "Sn", "Sn", "Sn", "Sn", "Ca", "Ca", "O", "O", "O", "O", "O", "O", "O", "O", "O", "O", "O", "O", "Ca", "Ca", "Sn", "Sn", "Sn", "Sn", "Ca", "Ca", "O", "O", "O", "O", "O", "O", "Cu", "Cu", "Cu", "Cu", "Cu", "Cu", "Cu", "Cu", "Cu", "Cu", "Cu", "Cu", "Cu", "Cu", "Cu", "Cu", "Cu", "Cu", "Cu", "Cu", "Cu", "Cu", "Cu", "Cu", "Cu", "Cu", "Cu", "Cu", "Cu", "Cu", "Cu", "Cu", "Cu", "Cu", "Cu", "Cu", "Cu", "Cu", "Cu", "Cu", "Cu", "Cu", "Cu", "Cu", "Cu", "Cu", "Cu", "Cu", "Cu", "Cu", "Cu", "Cu", "Cu", "Cu", "Cu", "Cu", "Cu", "Cu", "Cu", "Cu", "Cu", "Cu", "Cu", "Cu"], "positions_angstrom": [[-0.964, 11.722, 5.5], [-0.964, 3.852, 5.5], [-0.964, 7.945, 5.5], [4.706, 7.945, 5.5], [2.537, 5.898, 5.722], [-3.133, 5.898, 5.722], [0.12, 1.964, 6.239], [0.12, 9.834, 6.239], [-2.663, 7.784, 6.45], [3.008, 7.784, 6.45], [-2.663, 11.884, 6.45], [-2.663, 4.014, 6.45], [0.145, 13.769, 5.983], [0.145, 5.899, 5.983], [-3.16, 9.834, 6.548], [2.511, 9.834, 6.548], [1.186, 4.284, 7.424], [1.186, 12.154, 7.424], [1.186, 7.514, 7.425], [-4.485, 7.514, 7.425], [-1.792, 12.158, 8.237], [-1.792, 4.288, 8.237], [3.878, 7.512, 8.238], [-1.792, 7.512, 8.238], [-0.253, 9.835, 8.521], [-0.253, 1.965, 8.521], [2.519, 5.899, 9.153], [-3.151, 5.899, 9.153], [-5.653, 7.876, 9.113], [0.018, 7.876, 9.113], [0.017, 3.926, 9.112], [0.017, 11.796, 9.112], [-2.563, 9.836, 9.19], [3.108, 9.836, 9.19], [0.235, 5.901, 9.661], [0.235, 13.771, 9.661], [1.697, 3.507, 10.229], [1.697, 11.377, 10.229], [-3.973, 8.298, 10.229], [1.697, 8.298, 10.229], [-1.102, 11.371, 10.82], [-1.114, 3.524, 10.819], [-1.109, 8.291, 10.823], [4.562, 8.315, 10.812], [3.096, 5.894, 11.347], [-2.602, 5.899, 11.374], [0.316, 1.996, 11.787], [0.308, 9.827, 11.824], [-2.8, 7.871, 11.896], [2.872, 7.859, 11.888], [-2.806, 11.801, 11.902], [-2.815, 3.929, 11.905], [-0.251, 13.714, 11.989], [-0.268, 5.87, 11.958], [-3.05, 9.831, 12.438], [2.615, 9.826, 12.413], [1.136, 4.332, 12.952], [1.197, 12.216, 13.092], [1.151, 7.418, 12.934], [-4.475, 7.417, 13.0], [-1.605, 12.223, 13.54], [-1.649, 4.331, 13.589], [4.05, 7.406, 13.543], [-1.668, 7.484, 13.623], [-0.171, 9.824, 14.102], [-0.284, 1.948, 14.043], [2.596, 5.87, 14.554], [-3.105, 5.872, 14.541], [-5.619, 7.914, 14.636], [0.114, 7.877, 14.674], [0.083, 3.882, 14.719], [0.017, 11.775, 14.819], [-2.518, 9.79, 14.619], [3.058, 9.931, 14.596], [0.27, 5.897, 15.267], [0.23, 13.853, 15.313], [1.987, 3.669, 15.452], [1.948, 11.614, 15.741], [-3.88, 8.274, 15.702], [1.984, 8.128, 15.472], [5.142, 11.167, 17.323], [4.213, 8.727, 17.367], [8.78, 14.13, 17.525], [7.696, 11.687, 17.348], [3.854, 13.198, 17.465], [2.722, 10.71, 17.393], [7.392, 16.131, 17.362], [6.264, 13.689, 17.299], [2.427, 15.156, 17.34], [1.381, 12.704, 17.398], [5.868, 18.057, 17.358], [4.86, 15.678, 17.348], [6.639, 9.246, 17.32], [-0.169, 14.548, 17.276], [4.495, 19.987, 17.321], [3.49, 17.616, 17.545], [6.224, 12.223, 19.347], [5.196, 9.761, 19.384], [4.141, 7.305, 19.425], [8.702, 12.656, 19.412], [4.848, 14.202, 19.417], [3.752, 11.707, 19.429], [2.705, 9.263, 19.391], [7.287, 14.658, 19.395], [3.388, 16.123, 19.442], [2.342, 13.706, 19.389], [1.274, 11.219, 19.404], [5.905, 16.637, 19.388], [1.966, 18.113, 19.403], [0.904, 15.642, 19.351], [-0.144, 13.187, 19.367], [4.496, 18.62, 19.463], [7.281, 13.205, 21.439], [6.218, 10.746, 21.439], [5.154, 8.286, 21.439], [4.091, 5.827, 21.439], [5.863, 15.172, 21.439], [4.8, 12.713, 21.439], [3.737, 10.254, 21.439], [2.674, 7.794, 21.439], [4.446, 17.14, 21.439], [3.382, 14.68, 21.439], [2.319, 12.221, 21.439], [1.256, 9.762, 21.439], [3.028, 19.107, 21.439], [1.965, 16.648, 21.439], [0.902, 14.189, 21.439], [-0.162, 11.729, 21.439], [4.918, 11.237, 23.495], [3.855, 8.778, 23.495], [8.462, 14.189, 23.495], [7.399, 11.729, 23.495], [3.5, 13.205, 23.495], [2.437, 10.746, 23.495], [7.044, 16.156, 23.495], [5.981, 13.697, 23.495], [2.083, 15.172, 23.495], [1.02, 12.713, 23.495], [5.627, 18.124, 23.495], [4.564, 15.664, 23.495], [6.336, 9.27, 23.495], [-0.398, 14.68, 23.495], [4.209, 20.091, 23.495], [3.146, 17.632, 23.495]]}, "notes_on_the_results": {"warnings": ["The ceramic's top, from which the height is taken, is at its highest O, and 0.20 Å above the bare face's. Of the atoms in its outer 1 Å, 2 of 6 O have risen by 0.16 to 0.20 Å, 2 of 4 Sn have risen by 0.13 to 0.23 Å and 4 of 4 Ca have sunk by 0.18 to 0.51 Å. The rest have kept their heights within 0.1 Å."]}, "run_times": ["search of a film's placings with PET-MAD (144 atoms): 182 s on 16 vCPUs (AMD EPYC).", "r²SCAN+rVV10 relaxation of a slab, 5 runs (64 to 144 atoms): 68 to 528 s each on 16 vCPUs (AMD EPYC).", "r²SCAN+rVV10 levels of a slab (144 atoms): 166 s on 16 vCPUs (AMD EPYC)."]}